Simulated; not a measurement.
{"formula": "Lu3Ru", "space_group": "Pnma", "property": "electric field gradients and quadrupole couplings", "method": {"name": "r²SCAN", "program": "dft", "known_error": "In our tests on 74 crystals, 83 quadrupole couplings of various elements lay typically 10% from the measured ones, and within 25% four times in five, though small ones can be far off."}, "notes": ["The gradients are for atoms at rest. Vzz is the tensor's principal value of largest size. A coupling is the size of eQVzz/h, for the isotope's tabulated quadrupole moment Q (Stone, IAEA, INDC(NDS)-0833, 2021). A site's number counts its element's sites in the structure's order.", "Spin–orbit coupling is left out, which can move the gradients at and beside Lu. In our tests it moved some heavy elements' by next to nothing, and Bi's in Bi₂Se₃ by over half."], "caution": "Some of these results are doubtful; see the notes after them.", "structure": {"cell": {"a": 7.172, "b": 8.832, "c": 6.124}, "sites": [["Lu", "4c", 0.0405, 0.25, 0.1261], ["Lu", "8d", 0.1766, 0.0624, 0.668], ["Ru", "4c", 0.3853, 0.25, 0.9655]], "relaxed_in": "r²SCAN", "starting_structure": "a calculated one from the Materials Project"}, "values": {"sites": {"Lu1": {"Vzz_1e21_V_per_m2": -12.4, "asymmetry": 0.54, "Vzz_axis": "at 21° to its shortest bond (to Ru)", "isotope": "175Lu", "quadrupole_coupling_size_MHz": 1049, "highest_NQR_line_MHz": 218}, "Lu2": {"Vzz_1e21_V_per_m2": -13.7, "asymmetry": 0.92, "Vzz_axis": "towards a neighbouring Ru", "isotope": "175Lu", "quadrupole_coupling_size_MHz": 1156, "highest_NQR_line_MHz": 225}, "Ru": {"Vzz_1e21_V_per_m2": 5.0, "asymmetry": 0.0, "isotope": "101Ru", "quadrupole_coupling_size_MHz": 55.6, "highest_NQR_line_MHz": 16.7}}}, "ground_state": {"method": "r²SCAN", "program": "dft", "energy_above_hull_meV_per_atom": 0, "magnetic_order": "none"}, "notes_on_the_results": {"notes": ["At Ru, a coarser mesh of k-points may change the gradient by up to a quarter, or by 0.04 × 10²¹ V/m² where it is small.", "Where the asymmetry is near 1, Vzz's sign and axis say little."]}, "run_times": {"this_property": ["r²SCAN single point with electric field gradients, 2 runs (16 atoms): 32 s (240 k-points) and 62 s (504 k-points) on 16 vCPUs (AMD EPYC)."]}}